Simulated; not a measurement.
{"material": "amorphous SiO₂/largely crystalline HfO₂ with an oxide layer of 50% Mg and 50% U", "family": "dipole layers between amorphous silica and largely crystalline hafnia", "design": {"dopant": "U", "codopant": "Mg", "share": 50}, "added_cations_1e14_per_cm2": {"Mg": 3.63, "U": 3.63}, "method": "Learned potentials made this structure. NEP89 quenched the two films, and PET-MAD relaxed them, and then, with every mass set to 25 u, melted the middle of the stack at 5000 K, held it at 3200 K for 4.5 ps, cooled it to 1400 K in 9 ps and then to 100 K, and relaxed it. r²SCAN at 500 eV (PAW, Γ point, dipole correction) then relaxed it for up to 12 steps, towards 0.12 eV/Å. Atoms tagged 0 stayed where the potentials put them, and those tagged 2 moved as one body. The undoped stacks' and crystalline oxides' values were calculated beforehand in the DFT code, with the same PAW files. A threshold shift is the vacuum step of a blank, which is the same stack with a layer of HfO₂, less this stack's.", "check_against_measurements": "This method missed its check: for six elements, differences between mean shifts were 0.32 V off, where 0.25 was allowed and predicting no change gives 0.44. That supports a large change's direction, and not its size. The other quantities are unchecked. No measured shift was compared for U.", "limits": "There is no silicon channel, gate metal or fixed charge, and the layer was put at the interface by hand. The potentials have no explicit long-range electrostatics. PET-MAD's energies favour large dipoles more than r²SCAN's do, so it probably exaggerates differences between layers. The slab's free faces can set its gap. The melt's height is fixed by an assumed volume for each oxide, which the added thickness mostly repeats.", "note": "This is one small glass. Its step scatters from glass to glass by 0.6 to 1.2 V, depending on the layer, so only the mean of many is a prediction. A state's shares are as the DFT code divides it among the atoms, and another division would give other shares.", "zero_of_the_shifts": "The blank only adds HfO₂ to HfO₂, which should shift nothing, yet its vacuum step lies 0.26 ± 0.05 V from that of the stack with no layer, for an unknown cause. So the zero of these shifts is unsure by about that much, and those from the blank were mostly more negative than the measured ones.", "threshold_shift_of_all_cells_V": {"mean": -0.366, "standard_error": 0.068, "cells": 126, "mean_from_the_stack_with_no_layer": -0.092}, "r2SCAN": {"vacuum_step_hafnia_less_silica_eV": -1.601, "slab_gap_eV": 1.855, "highest_filled_state_shares": {"O": 0.93, "Si": 0.01, "Hf": 0.05, "U": 0.01, "Mg": 0.0}, "lowest_empty_state_shares": {"O": 0.1, "Si": 0.0, "Hf": 0.0, "U": 0.89, "Mg": 0.0}, "threshold_shift_V": 0.594, "largest_force_left_eV_per_angstrom": 0.118, "dopants": {"Mg": {"effective_coordination_number": 4.6, "oxygen_bond_angstrom": 2.028, "share_of_its_oxygens_on_Si": 0.12, "share_of_its_oxygens_on_Hf": 0.88}, "U": {"effective_coordination_number": 4.38, "oxygen_bond_angstrom": 2.018, "share_of_its_oxygens_on_Si": 0.11, "share_of_its_oxygens_on_Hf": 0.61}}, "Si_O_Si_bridges": 45, "oxygens_on_one_Si": 6, "O_O_bonds": 0}, "structure_from_the_learned_potentials": {"cell_angstrom": [10.5, 10.5, 29.0], "elements": "O Si O Si O O O O O O Si O Si O O O O Si O Si O O O Si O O Si O O O O Si Si Si O O Si O Si O O O O O O O Si Si Si O Si O Si Si O Si O O O O Si O Si Si O O O O O O Si O O Hf O O Hf Hf Hf Hf O Hf O O Hf O Hf Hf Hf Hf O Hf O O O Hf O O Hf Hf O O O O O O O O O O O Hf Hf O O O O O Hf O Hf Hf O Hf Hf O O O Hf O O O O O O O Hf O O O O O O O O U Mg U O O U O O Mg O Mg O Mg O O U O O O O O O O", "tags": "011100111010010010100100011001100000111000110001110100000111101111111011211212222112122221111221122112222122121211212221211211122221121111121211111111111111111111111111", "positions_angstrom": [[3.092, 1.121, 7.415], [0.439, 8.434, 11.53], [5.337, 5.81, 9.66], [5.812, 9.08, 10.656], [2.183, 6.984, 5.624], [3.866, 6.94, 7.664], [1.686, 2.2, 9.387], [10.419, 7.502, 10.298], [2.968, 0.872, 11.263], [9.058, 6.115, 8.333], [2.843, 9.878, 10.564], [5.565, 9.463, 7.257], [1.804, 0.98, 8.38], [0.47, 5.055, 9.94], [3.583, 2.873, 5.601], [0.832, 9.074, 6.262], [9.551, 1.4, 9.674], [8.568, 6.41, 6.823], [1.979, 10.099, 9.21], [7.041, 9.083, 7.818], [3.903, 4.361, 7.898], [0.099, 7.938, 13.028], [1.005, 6.893, 7.935], [4.42, 4.039, 6.384], [9.868, 6.897, 5.933], [5.899, 7.68, 11.47], [6.912, 1.244, 11.383], [9.535, 0.22, 5.254], [8.294, 2.97, 7.884], [0.546, 1.739, 11.776], [4.288, 9.283, 10.172], [8.001, 0.454, 5.787], [0.483, 0.132, 5.989], [3.167, 1.306, 5.81], [6.786, 10.088, 5.049], [8.024, 4.979, 6.2], [1.819, 5.09, 10.89], [4.519, 5.552, 12.274], [8.189, 3.218, 14.488], [7.524, 7.674, 7.064], [7.779, 2.079, 5.608], [0.487, 0.898, 7.436], [6.884, 8.981, 9.423], [7.002, 5.374, 11.782], [7.997, 10.326, 7.316], [5.934, 3.531, 6.59], [3.774, 6.914, 6.02], [8.31, 2.387, 9.359], [1.924, 2.113, 10.993], [2.038, 8.796, 11.456], [7.532, 3.424, 6.532], [1.754, 5.884, 12.27], [3.947, 5.738, 8.771], [5.308, 9.598, 5.66], [4.627, 8.132, 5.308], [0.841, 7.464, 6.412], [4.285, 0.281, 5.242], [6.985, 1.512, 9.764], [6.107, 10.37, 11.614], [10.152, 9.814, 11.232], [9.815, 0.86, 11.19], [4.343, 5.45, 5.556], [10.477, 6.384, 9.126], [5.617, 6.081, 11.246], [8.352, 3.643, 10.391], [8.669, 3.697, 13.018], [2.39, 3.613, 11.27], [2.823, 5.868, 9.878], [8.418, 1.043, 11.985], [1.712, 0.873, 5.177], [7.604, 3.873, 11.8], [7.988, 6.569, 18.262], [3.667, 3.24, 21.944], [3.14, 5.577, 13.729], [8.627, 3.352, 18.373], [8.867, 8.486, 23.899], [8.255, 5.024, 16.772], [10.164, 3.235, 23.527], [2.253, 8.488, 22.426], [4.916, 3.236, 23.528], [6.388, 10.236, 22.137], [8.794, 10.247, 19.71], [6.65, 1.136, 17.023], [8.916, 6.735, 21.941], [10.238, 2.306, 17.459], [8.867, 1.488, 23.899], [10.164, 6.735, 23.527], [10.165, 10.235, 23.528], [7.501, 1.486, 22.423], [6.468, 8.094, 18.139], [10.216, 8.668, 19.857], [6.74, 3.186, 19.376], [10.315, 7.822, 17.439], [8.916, 10.235, 21.941], [3.618, 8.489, 23.902], [4.821, 5.224, 17.602], [8.554, 6.477, 15.232], [3.618, 4.992, 23.903], [2.252, 4.989, 22.427], [9.08, 7.001, 19.859], [4.996, 4.269, 19.51], [0.808, 4.986, 23.949], [3.618, 1.489, 23.901], [8.868, 4.987, 23.9], [1.139, 6.738, 22.138], [5.278, 9.615, 18.782], [8.918, 3.236, 21.94], [6.061, 8.485, 23.947], [2.472, 1.412, 20.381], [6.389, 3.235, 22.138], [4.741, 1.732, 19.194], [4.915, 10.235, 23.528], [2.919, 3.178, 15.797], [2.613, 8.692, 20.252], [6.06, 1.486, 23.95], [2.992, 4.088, 17.828], [1.138, 3.236, 22.14], [1.139, 10.238, 22.139], [7.502, 4.986, 22.423], [9.342, 9.059, 15.185], [2.251, 1.487, 22.427], [1.198, 5.199, 18.444], [2.655, 3.718, 13.953], [7.501, 8.486, 22.424], [3.789, 10.372, 19.903], [10.277, 5.192, 17.099], [7.57, 8.46, 20.247], [3.667, 10.237, 21.943], [4.915, 6.735, 23.527], [6.388, 6.735, 22.136], [3.667, 6.739, 21.943], [2.487, 5.03, 20.29], [7.659, 1.449, 20.232], [0.81, 8.486, 23.951], [7.654, 4.726, 20.346], [6.251, 6.398, 16.556], [3.254, 3.175, 19.736], [6.394, 3.931, 17.443], [4.03, 4.973, 15.724], [0.81, 1.485, 23.951], [8.056, 9.527, 17.967], [6.06, 4.985, 23.949], [2.775, 10.294, 18.106], [1.53, 6.396, 14.974], [10.378, 5.54, 19.909], [1.233, 8.97, 18.099], [9.63, 3.737, 20.139], [7.774, 10.405, 15.947], [6.446, 2.699, 11.987], [4.935, 6.886, 18.727], [6.536, 7.073, 14.584], [9.219, 3.388, 15.724], [7.034, 4.297, 14.983], [6.064, 2.691, 15.824], [0.808, 3.212, 19.017], [4.781, 0.616, 17.422], [4.646, 7.188, 14.369], [3.393, 6.861, 19.95], [7.268, 8.55, 13.758], [2.168, 6.982, 18.27], [0.088, 7.618, 15.135], [7.424, 1.774, 14.58], [1.308, 2.268, 16.363], [1.51, 8.981, 16.095], [4.332, 1.87, 15.982], [9.368, 0.852, 16.24], [6.284, 8.955, 16.201], [10.286, 0.551, 18.646]]}, "structure_after_r2SCAN": {"cell_angstrom": [10.5, 10.5, 29.0], "elements": "O Si O Si O O O O O O Si O Si O O O O Si O Si O O O Si O O Si O O O O Si Si Si O O Si O Si O O O O O O O Si Si Si O Si O Si Si O Si O O O O Si O Si Si O O O O O O Si O O Hf O O Hf Hf Hf Hf O Hf O O Hf O Hf Hf Hf Hf O Hf O O O Hf O O Hf Hf O O O O O O O O O O O Hf Hf O O O O O Hf O Hf Hf O Hf Hf O O O Hf O O O O O O O Hf O O O O O O O O U Mg U O O U O O Mg O Mg O Mg O O U O O O O O O O", "tags": "011100111010010010100100011001100000111000110001110100000111101111111011211212222112122221111221122112222122121211212221211211122221121111121211111111111111111111111111", "positions_angstrom": [[3.092, 1.121, 7.415], [0.343, 8.455, 11.529], [5.287, 5.898, 9.714], [5.772, 9.127, 10.661], [2.183, 6.984, 5.624], [3.866, 6.94, 7.664], [1.685, 2.203, 9.393], [10.384, 7.509, 10.292], [2.925, 0.884, 11.289], [9.058, 6.115, 8.333], [2.786, 9.886, 10.604], [5.565, 9.463, 7.257], [1.804, 0.98, 8.38], [0.427, 5.042, 9.904], [3.583, 2.873, 5.601], [0.832, 9.074, 6.262], [9.534, 1.424, 9.676], [8.568, 6.41, 6.823], [1.961, 10.105, 9.226], [7.041, 9.083, 7.818], [3.903, 4.361, 7.898], [-0.1, 8.017, 13.034], [1.005, 6.893, 7.935], [4.42, 4.039, 6.384], [9.868, 6.897, 5.933], [5.904, 7.771, 11.569], [6.864, 1.31, 11.351], [9.535, 0.22, 5.254], [8.294, 2.97, 7.884], [0.503, 1.734, 11.784], [4.223, 9.249, 10.232], [8.001, 0.454, 5.787], [0.483, 0.132, 5.989], [3.167, 1.306, 5.81], [6.786, 10.088, 5.049], [8.024, 4.979, 6.2], [1.76, 5.094, 10.852], [4.474, 5.748, 12.396], [7.966, 3.492, 14.479], [7.524, 7.674, 7.064], [7.779, 2.079, 5.608], [0.487, 0.898, 7.436], [6.836, 8.983, 9.429], [6.936, 5.427, 11.724], [7.997, 10.326, 7.316], [5.934, 3.531, 6.59], [3.774, 6.914, 6.02], [8.305, 2.416, 9.358], [1.88, 2.124, 11.004], [1.939, 8.845, 11.51], [7.532, 3.424, 6.532], [1.645, 6.019, 12.152], [3.947, 5.738, 8.771], [5.308, 9.598, 5.66], [4.627, 8.132, 5.308], [0.841, 7.464, 6.412], [4.285, 0.281, 5.242], [6.967, 1.556, 9.737], [6.035, 10.454, 11.568], [10.052, 9.825, 11.206], [9.761, 0.88, 11.191], [4.343, 5.45, 5.556], [10.466, 6.393, 9.115], [5.561, 6.172, 11.297], [8.346, 3.676, 10.388], [8.563, 3.842, 13.026], [2.318, 3.633, 11.312], [2.794, 5.822, 9.849], [8.361, 1.108, 11.981], [1.712, 0.873, 5.177], [7.546, 3.944, 11.755], [7.573, 6.993, 18.13], [3.193, 3.732, 21.838], [2.919, 5.855, 13.7], [8.322, 3.854, 18.348], [8.393, 8.978, 23.792], [7.864, 5.46, 16.658], [9.69, 3.727, 23.42], [1.779, 8.98, 22.319], [4.442, 3.728, 23.422], [5.914, 10.728, 22.03], [8.336, 10.703, 19.652], [6.348, 1.504, 16.911], [8.442, 7.227, 21.834], [9.874, 2.664, 17.422], [8.393, 1.98, 23.792], [9.69, 7.227, 23.42], [9.691, 10.727, 23.421], [7.027, 1.978, 22.316], [6.045, 8.533, 18.116], [9.739, 9.156, 19.881], [6.428, 3.729, 19.33], [9.927, 8.185, 17.592], [8.442, 10.727, 21.835], [3.144, 8.981, 23.795], [4.459, 5.612, 17.505], [8.085, 6.918, 15.105], [3.144, 5.484, 23.796], [1.778, 5.481, 22.32], [8.64, 7.44, 19.752], [4.59, 4.649, 19.387], [0.334, 5.478, 23.842], [3.144, 1.981, 23.795], [8.394, 5.479, 23.793], [0.665, 7.23, 22.031], [4.842, 10.046, 18.726], [8.444, 3.728, 21.834], [5.587, 8.977, 23.84], [1.989, 1.894, 20.284], [5.915, 3.727, 22.031], [4.182, 2.135, 19.002], [4.441, 10.727, 23.421], [2.575, 3.486, 15.762], [2.127, 9.156, 20.12], [5.586, 1.978, 23.843], [2.583, 4.586, 17.673], [0.664, 3.728, 22.033], [0.665, 10.73, 22.032], [7.028, 5.478, 22.317], [9.131, 9.291, 15.191], [1.777, 1.979, 22.32], [0.79, 5.703, 18.264], [2.235, 4.051, 13.956], [7.027, 8.978, 22.317], [3.338, 10.886, 19.796], [9.928, 5.798, 16.81], [7.088, 8.903, 20.112], [3.193, 10.729, 21.836], [4.441, 7.227, 23.42], [5.914, 7.227, 22.03], [3.193, 7.231, 21.836], [2.056, 5.506, 20.166], [7.18, 1.931, 20.132], [0.336, 8.978, 23.844], [7.249, 5.309, 20.245], [5.857, 6.762, 16.41], [2.781, 3.641, 19.612], [6.065, 4.344, 17.369], [3.852, 5.202, 15.579], [0.336, 1.977, 23.844], [7.703, 9.933, 17.854], [5.586, 5.477, 23.842], [2.295, 10.706, 18.023], [1.371, 6.746, 14.946], [9.977, 6.023, 19.734], [0.832, 9.37, 18.134], [9.351, 4.2, 20.087], [7.465, 10.73, 15.84], [6.387, 2.77, 11.93], [4.561, 7.278, 18.636], [6.133, 7.575, 14.508], [8.921, 3.708, 15.766], [6.807, 4.586, 14.901], [5.728, 3.09, 15.73], [0.467, 3.712, 18.886], [4.481, 1.009, 17.329], [4.259, 7.659, 14.287], [3.0, 7.305, 19.851], [6.93, 9.168, 13.894], [1.846, 7.409, 18.164], [-0.182, 7.835, 15.151], [7.172, 2.059, 14.549], [0.993, 2.57, 16.409], [1.096, 9.262, 16.11], [4.016, 2.207, 15.864], [9.088, 1.119, 16.188], [5.882, 9.335, 16.171], [9.836, 1.038, 18.683]]}, "run_times": ["melt and quench of 2 cells with the learned potential PET-MAD, 64 runs (168 atoms): 2,465 to 4,937 s each on 4 vCPUs (AMD EPYC, Intel Xeon).", "r²SCAN relaxation, 128 runs (168 atoms): 427 to 2,432 s each on 16 vCPUs (AMD EPYC, Intel Xeon).", "HSE06 single point, 4 runs (168 atoms): 837 to 1,033 s each on 16 vCPUs (AMD EPYC)."]}